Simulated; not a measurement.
{"step": "BCl2* → BCl* + Cl*", "face": "Co(0001)", "about": "Part of a network of reactions for the thermal atomic layer deposition of Co on itself. The slab was cut from the crystal at rev-vdW-DF2's lattice (a = 2.478, c = 4.003 Å), and is 6.0 Å thick, with its lowest 50% of atoms held. It's a magnet in rev-vdW-DF2, with up to 1.7 μB on an atom, and the learned potentials that proposed its structures take no spin. In rev-vdW-DF2's tests of this slab with Cl, CO and an adatom, a finer k-mesh than the energies' moved an energy of adsorption by up to 0.02 eV (1.2%), a wider cell (where the site was the same) by 0.01 eV (0.7%), and more held layers by 0.02 eV (0.9%), where the percentages are of those energies' mean size. r²SCAN+rVV10 makes the clean slab a stronger magnet than rev-vdW-DF2 does (1.80 μB an atom against 1.67), and can stand apart on it: counted from CH₄ and H₂, it puts a C atom 0.67 eV higher, against at most 0.13 on the pure metals without spin.", "method": "Plane-wave PAW DFT in our DFT code. rev-vdW-DF2 made the structures and vibrations, from starts that learned potentials proposed, and r²SCAN+rVV10, optB88-vdW and RPBE are single points on those structures. optB88-vdW is close kin to rev-vdW-DF2, so their agreement shows little, and RPBE has no dispersion, so it binds large fragments too weakly. A star marks what is adsorbed. Each fragment is alone in its cell on a clean face, where a film that grows is crowded and rough. Energies are electronic, with no zero-point energy unless they say so. The slab is Co64, with its lowest 32 atoms held, in a cell of 0.85 nm² by 22.5 Å, with a dipole correction. Its k-mesh is 2×2 shifted for structures and 3×3 shifted for energies, which are extrapolated from a Gaussian smearing of 0.2 eV. Each energy had a search for lower electronic states. rev-vdW-DF2's also tested for a magnet, and the other methods have spin only where it found one. Wavenumbers are with the slab held still, so by the reduced mass the stretch of a bond to one of its atoms is too low, by up to about half where that atom is much the lighter. Reactants and products are each at their lowest found, and apart, from runs that aren't among those timed here. Atoms count as bonded within 1.22 times the sum of their covalent radii plus 0.1 Å, and hollows of different stacking aren't told apart.", "search": "The learned potential PET-MAD began 18 scans and 40 guesses with the bonds half made, and refined the lowest, which it also tried at 24 other places. Another learned potential climbed from 32 copies of the lowest tops. DFT tried 4 of the lowest paths, and a lower one may exist. Moves between sites and conformers are taken to be faster than the step. One calculator jumped between all these structures, which is the likely cause of any warning on its trajectory's energy.", "known_errors": ["Against 15 barriers of small molecules on Ru, Rh, Ir and NiAl, derived from measurements (three are those of functionals that match molecular beams, one of them RPBE), the mean absolute error was 0.41 eV (46% of the mean size) in rev-vdW-DF2, 0.50 (55%) in r²SCAN+rVV10, 0.35 (39%) in optB88-vdW and 0.16 (18%) in RPBE. On average rev-vdW-DF2 put the 7 from the gas 0.56 eV (77%) too low, the 5 splittings on the surface 0.29 eV (31%) too low and the 3 recombinations 0.28 eV (22%) too high. In rev-vdW-DF2, 29 differences between them of over 0.2 eV (0.87 on average) were 58% off, and 86% had the right sign. So rev-vdW-DF2 missed our pass mark (0.2 eV and 25%, with differences under 50% off and 85% right in sign). RPBE met it. Trends between faces are barely tested. No measured case had a halogen, a precursor or a large ligand, or was on Mo or a silicide.", "A random 162 steps were searched again on PET-MAD alone, about three times as hard and from another seed. In rev-vdW-DF2 its top was over 0.1 eV lower (about 14% of a typical barrier) in 24, and that much higher in 11. Only 10 of the lower ones were converged saddles that lead to the products, and those were at most 0.5 eV lower.", "As a test of the program alone, VASP made r²SCAN+rVV10 single points on the same structures for 1099 steps of smaller fragments without spin. Its barriers differed from our DFT code's by a mean 0.004 eV (0.6% of their mean size), and by at most 0.03."], "outcome": "The top is a saddle that was converged on DFT's forces, with a negative curvature along its mode. DFT relaxations from its two sides gave the structures before and after it. Those could stop at 0.05 eV/Å, so either may be a shelf and no true minimum. The saddle's mode hardly changes the reacting Cl–B distance, so it's mainly another motion, such as a turn, a slide or an approach to the slab.", "top_above_the_reactants_eV": {"rev-vdW-DF2": 0.02, "r²SCAN+rVV10": 0.0, "optB88-vdW": 0.02, "RPBE": 0.03, "range": "0.03 eV, of values near zero (0.02 eV without RPBE)"}, "reaction_energy_eV": {"rev-vdW-DF2": -0.94, "r²SCAN+rVV10": -0.95, "optB88-vdW": -0.95, "RPBE": -0.99, "range": "0.05 eV, 5% of their mean size (0.01 eV without RPBE)", "signs": "agree"}, "rates": {"about": "By transition-state theory, at kT/h over the highest in free energy of the top and the two sides, with no tunnelling, diffusion or count of equivalent paths. Where two fragments meet, a constant is per site, and is to be multiplied by both coverages. The adsorbate's atoms vibrate harmonically on a rigid slab, with imaginary modes and those under 50 cm⁻¹ raised to that, which understates the entropy of what is loosely bound.", "°C": [200, 300, 400], "forward": {"rev-vdW-DF2_zero_point_change_to_the_top_eV": -0.01, "rev-vdW-DF2_prefactor_over_the_top_at_300_°C_per_s": "1.9e+12", "log10_rate_constant_per_s": {"rev-vdW-DF2": [12.1, 12.2, 12.2], "r²SCAN+rVV10": [12.4, 12.4, 12.3], "optB88-vdW": [12.1, 12.1, 12.2], "RPBE": [12.0, 12.1, 12.1], "range": [0.4, 0.3, 0.2], "range_without_RPBE": [0.3, 0.3, 0.1]}}, "backward": {"rev-vdW-DF2_zero_point_change_to_the_top_eV": 0.0, "rev-vdW-DF2_prefactor_over_the_top_at_300_°C_per_s": "2.9e+12", "log10_rate_constant_per_s": {"rev-vdW-DF2": [2.3, 4.0, 5.3], "r²SCAN+rVV10": [2.5, 4.2, 5.4], "optB88-vdW": [2.1, 3.9, 5.2], "RPBE": [1.6, 3.5, 4.9], "range": [0.9, 0.7, 0.5], "range_without_RPBE": [0.4, 0.3, 0.2]}}}, "in_rev-vdW-DF2": {"apart": {"BCl2*": "Cl to 1 Co (×2); B to 3 Co", "BCl*": "B to 3 Co", "Cl*": "Cl to 3 Co"}, "along_the_path": {"before": {"eV_against_the_top_on_the_structures_mesh": -0.01, "parting_Cl1–B2_Å": 1.86, "bonded": "Cl to 1 Co (×2); B to 3 Co"}, "top": {"eV_against_the_top_on_the_structures_mesh": 0.0, "parting_Cl1–B2_Å": 1.91, "bonded": "Cl to 1 Co (×2); B to 3 Co"}, "after": {"eV_against_the_top_on_the_structures_mesh": -0.93, "parting_Cl1–B2_Å": 3.92, "bonded": "Cl to 3 Co; B to 3 Co"}}, "at_the_top": {"bonds_to_the_slab_Å": {"Cl1–Co(s)": [2.49], "B2–Co(s)": [1.96, 2.1, 2.16], "Cl3–Co(s)": [2.6]}, "own_bonds_Å": {"Cl1–B2": 1.91, "B2–Cl3": 1.82}, "bader_charge_e": -0.4, "bader_charges_e": {"Cl1": -0.57, "B2": 0.8, "Cl3": -0.63}, "work_function_eV": {"clean": 5.21, "with_it": 5.06}, "d_band_centre_of_the_bonded_atoms_when_clean_eV": -1.39, "moment_of_the_cell_μB": {"clean": 106.89, "with_it": 105.8}, "largest_move_of_a_slab_atom_Å": 0.07, "wavenumbers_cm-1": "14 58 70 122 145 263 303 518 701", "structure_Å": "Cl1 0.00 0.00 2.30; B2 0.82 -1.53 1.50; Cl3 1.96 -2.36 2.64; Co(s) 1.06 -0.02 0.05; Co(s) -0.23 -2.26 0.00; Co(s) 2.29 -2.21 0.07"}}, "doubts": ["Some of these results are doubtful; see the notes after them."], "notes_on_the_results": {"doubts": ["On a rigid slab the saddle has no imaginary mode, so its lowest one is left out of the rates."]}, "run_times": ["a search for a fragment's poses with the learned potential PET-MAD (67 atoms): 491 s on 16 vCPUs (Intel Xeon).", "a search for a step's saddles with the learned potential PET-MAD (67 atoms): 1,096 s on 16 vCPUs (Intel Xeon).", "rev-vdW-DF2 search for a saddle and its ends in our DFT code, with the learned potential PET-MAD choosing the steps, 2 runs (67 atoms): 611 to 2,913 s each on 16 vCPUs (AMD EPYC, Intel Xeon).", "rev-vdW-DF2 relaxation of a slab in our DFT code (64 atoms): 82 s on 16 vCPUs (Intel Xeon).", "rev-vdW-DF2 single point on a slab in our DFT code, with a search for lower electronic states, 3 runs (64 to 67 atoms): 138 to 294 s each on 16 vCPUs (AMD EPYC, Intel Xeon).", "r²SCAN+rVV10 single point on a slab in our DFT code, with a search for lower electronic states, 2 runs (64 to 67 atoms): 241 to 394 s each on 16 vCPUs (AMD EPYC).", "optB88-vdW single point on a slab in our DFT code, with a search for lower electronic states, 2 runs (64 to 67 atoms): 187 to 277 s each on 16 vCPUs (AMD EPYC, Intel Xeon).", "RPBE single point on a slab in our DFT code, with a search for lower electronic states, 2 runs (64 to 67 atoms): 120 to 124 s each on 16 vCPUs (AMD EPYC).", "searches for saddles and their ends with a learned potential, and not DFT (67 atoms): 16 s on one shared H100.", "rev-vdW-DF2 force constants of an adsorbate by finite differences in our DFT code (67 atoms): 302 s on 16 vCPUs (AMD EPYC)."]}